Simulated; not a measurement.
{"formula": "MgSiO3", "space_group": "C2/c", "property": "lattice thermal conductivity", "of": {"temperature_K": 600}, "method": {"name": "the phonons' Boltzmann equation with three-phonon, four-phonon and isotope scattering, and wave-like tunnelling between branches, on forces from r²SCAN", "program": "The DFT code, phono3py 4.13 and FourPhonon 1.3, with our own scripts for the force constants", "known_error": "In our test of r²SCAN near 300 K on 44 crystals that are bonded in three dimensions, it lay typically 13% above single crystals' measured values and 50% above polycrystals', and one in ten was off by a factor of 2."}, "notes": ["The crystal is taken as perfectly ordered, and any mixing of its elements on one kind of site, as in a solid solution, would usually lower the conductivity, and greatly if their masses differ widely.", "The conductivity is a mean over directions, for the perfect lattice as it is at 0 K, whether or not that survives to this temperature.", "The force constants were fitted to the forces in 70 randomly displaced supercells, with Born charges found by perturbation theory with r²SCAN.", "The strongest bonds set the cubic forces' share, which says little of a loosely held atom.", "The carriers' medians are weighted by the heat that each mode carries, and that of the free path needn't be the product of the other two. These medians follow whichever modes still carry the heat, so more scattering can raise them.", "The carriers' speed along a direction is only its part that way, and the figures that name no direction are of the mean.", "Branches are counted from the lowest at each wavevector.", "The phonons' mesh has 350 wavevectors, and a listed mode's share of the heat is that of all its equivalent wavevectors together. The modes nearest Γ also stand for the longer waves that the mesh misses, so their shares, and those of the lowest frequencies, depend on the mesh.", "Tunnelling between branches is in the conductivity, and is left out of the shares of the heat and of the medians. Tunnelling isn't calculated again for any figure in grains, with one isotope or without four-phonon scattering.", "The grains' walls are taken to scatter every phonon.", "Wavevectors q are in the reciprocal axes of the conventional cell.", "The remaining notes are on the crystal's structure and ground state.", "A real form can lie above another if it is made at high pressure or temperature. DFT can also misrank two forms, as r²SCAN puts rutile above anatase, and hcp Co above bcc.", "The gap in r²SCAN is typically 20 to 30% too narrow, by our tests."], "values": {"conductivity_W_per_m_K": 6.3, "conductivity_by_axis_W_per_m_K": {"a": 5.1, "b": 4.7, "c": 8.4}, "principal_conductivities_W_per_m_K": [4.7, 4.7, 9.5], "isotopically_pure_conductivity_W_per_m_K": 6.3, "conductivity_in_100_nm_grains_W_per_m_K": 5.1, "lattice_thermal_diffusivity_mm2_per_s": 1.8, "isochoric_heat_capacity_MJ_per_m3_K": 3.57, "heat_carriers": {"median_free_path_nm": 13, "median_speed_km_per_s": 4.7, "median_lifetime_ps": 2.5, "percent_of_heat_capacity_that_carries_half_the_heat": 0.84}, "heat_carriers_along_the_best_direction": {"median_speed_km_per_s": 4.0, "median_lifetime_ps": 2.4, "percent_of_heat_capacity_that_carries_half_the_heat": 0.62}, "heat_carriers_along_the_worst_direction": {"median_speed_km_per_s": 4.2, "median_lifetime_ps": 3.7, "percent_of_heat_capacity_that_carries_half_the_heat": 0.23}, "frequency_below_which_heat_is_carried_cm-1": {"50%": 115, "90%": 387}, "percent_of_heat_by_frequency_cm-1": {"0 to 100": 41, "100 to 200": 33, "200 to 300": 10, "300 to 400": 7, "400 to 500": 4, "500 to 600": 2, "over 600": 4}, "percent_of_heat_by_branch": {"1": 15, "2": 30, "3": 23, "4": 3, "5": 3, "6": 1, "7 to 60": 26}, "modes_that_carry_the_most_heat": [{"branch": 2, "at": "q = (0, 1/5, 0)", "equivalent_wavevectors": 2, "frequency_cm-1": 45, "speed_km_per_s": 5.9, "lifetime_ps": 38, "percent_of_heat": 4.9}, {"branch": 3, "at": "q = (1/5, 0, 0)", "equivalent_wavevectors": 2, "frequency_cm-1": 67, "speed_km_per_s": 9.1, "lifetime_ps": 13, "percent_of_heat": 3.8}, {"branch": 3, "at": "q = (0, 1/5, 1/7)", "equivalent_wavevectors": 4, "frequency_cm-1": 115, "speed_km_per_s": 9.0, "lifetime_ps": 4.9, "percent_of_heat": 2.9}, {"branch": 2, "at": "q = (0, 0, 1/7)", "equivalent_wavevectors": 2, "frequency_cm-1": 56, "speed_km_per_s": 5.7, "lifetime_ps": 16, "percent_of_heat": 2.5}, {"branch": 3, "at": "q = (0, 0, 1/7)", "equivalent_wavevectors": 2, "frequency_cm-1": 95, "speed_km_per_s": 9.6, "lifetime_ps": 5.4, "percent_of_heat": 2.4}, {"branch": 2, "at": "q = (1/5, 1/5, 0)", "equivalent_wavevectors": 4, "frequency_cm-1": 52, "speed_km_per_s": 4.9, "lifetime_ps": 15, "percent_of_heat": 2.4}, {"branch": 2, "at": "q = (0, 1/5, 1/7)", "equivalent_wavevectors": 4, "frequency_cm-1": 64, "speed_km_per_s": 5.1, "lifetime_ps": 9.4, "percent_of_heat": 1.8}, {"branch": 3, "at": "q = (0, 1/5, 0)", "equivalent_wavevectors": 2, "frequency_cm-1": 59, "speed_km_per_s": 7.6, "lifetime_ps": 8.4, "percent_of_heat": 1.8}], "heat_capacity_weighted_anharmonic_linewidth_percent_of_frequency": 2.3, "cubic_forces_at_classical_thermal_displacements_percent_of_harmonic": 18, "four_phonon_percent_of_heat_carrying_phonons_scattering": 12, "tunnelling_percent_of_conductivity": 16}, "structure": {"cell": {"a": 9.39, "b": 8.818, "c": 4.993, "beta": 102.45}, "sites": [["Mg", "4e", 0, 0.0958, 0.25], ["Mg", "4e", 0, 0.7286, 0.25], ["Si", "8f", 0.2017, 0.4095, 0.2853], ["O", "8f", 0.1211, 0.2656, 0.1322], ["O", "8f", 0.1218, 0.0916, 0.6408], ["O", "8f", 0.1469, 0.4419, 0.5785]], "relaxed_in": "r²SCAN", "starting_structure": "a calculated one from the Materials Project"}, "ground_state": {"method": "r²SCAN", "program": "dft", "energy_above_hull_meV_per_atom": 9, "magnetic_order": "none"}, "notes_on_the_results": {"notes": ["The direction of the lowest principal value lies along b.", "The conductivity would be 13% higher without four-phonon scattering, and 1% lower in the relaxation-time approximation.", "Our own correction for the longest sound waves, which phono3py's mesh samples poorly, gives 12% of the conductivity.", "A separate calculation of its harmonic spectrum, by frozen waves, found no imaginary mode at its own wavevectors.", "The remaining notes are on the crystal's structure and ground state.", "The crystal lies 9 meV per atom above another structure of this formula, a measured one (COD 1548551) in space group P2_1/c."]}, "run_times": {"this_property": ["Drawing of randomly displaced supercells: 2 s on 4 vCPUs (AMD EPYC).", "r²SCAN single point, 70 runs: from 5 s (60 atoms, 12 k-points) to 20 s (100 atoms, 2×2×2 k-mesh) on 16 vCPUs (AMD EPYC), summing to 12 min.", "r²SCAN single point, 4 runs (60 atoms, 6 k-points): 12 to 14 s each on 4 vCPUs (AMD EPYC), summing to 53 s.", "r²SCAN DFPT permittivity and Born charges with their ground state (20 atoms, 48 k-points, further k-points of its own for the field's response): 8 s on 16 vCPUs (AMD EPYC).", "phono3py and FourPhonon, phonon Boltzmann transport with three-phonon scattering and randomly sampled four-phonon processes, after a fit of force constants to given forces (20 atoms, 350 three-phonon q-points): 7.3 min on 16 vCPUs (AMD EPYC).", "Together these used 5.3 vCPU-hours."]}}